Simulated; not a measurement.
{"formula": "Ba3Au3O", "space_group": "C2/m", "property": "Bader charges", "method": {"name": "r²SCAN, with Bader's analysis of the density", "program": "our DFT code", "known_error": "In our tests on over 100 crystals, our DFT code's and VASP's mean charges of an element differed by 0.01 e in the median, and by about 0.3 e at most, in perchlorates, where our DFT code's match a calculation with all the electrons."}, "notes": ["Sites are numbered by element in the order of the structure's list, and are given only where an element's atoms differ by 0.05 e or more.", "A Bader charge is not an oxidation state: in a salt it's usually smaller, and in an alloy it also counts how the atoms share the space.", "Our own script averages the atoms' charges, and gives any maximum of the density on a bond between two like atoms of a non-metal or metalloid to those atoms.", "Electrons between the atoms, as in an electride, count as an atom's unless the density has a maximum there.", "The values leave out spin–orbit coupling."], "values": {"mean_charges_e": {"Ba": 1.38, "Au": -0.91, "O": -1.41}, "charges_of_unlike_sites_e": {"Ba1": 1.42, "Ba2": 1.36, "Au1": -0.83, "Au2": -1.04, "Au3": -0.85}, "mean_basin_volumes_Å3": {"Ba": 28.3, "Au": 37.2, "O": 16.8}}, "structure": {"cell": {"a": 7.714, "b": 12.198, "c": 9.319, "beta": 103.5}, "sites": [["Ba", "4i", 0.1794, 0, 0.3895], ["Ba", "8j", 0.2039, 0.3371, 0.211], ["Au", "4g", 0, 0.1172, 0], ["Au", "4h", 0, 0.2836, 0.5], ["Au", "4i", 0.342, 0, 0.0854], ["O", "4i", 0.1549, 0, 0.6544]], "relaxed_in": "r²SCAN", "starting_structure": "a calculated one from the Alexandria database"}, "ground_state": {"method": "r²SCAN", "program": "our DFT code", "energy_above_hull_meV_per_atom": 70, "magnetic_order": "none"}, "run_times": {"this_property": ["Our DFT code, r²SCAN single point with Bader charges (14 atoms, 245 k-points): 19 s on 16 vCPUs (AMD EPYC)."]}}